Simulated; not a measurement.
{"formula": "Lu2CoB6", "space_group": "Pbam", "property": "magnetic moments under pressure", "method": {"name": "r²SCAN, from cells of slightly less and more volume with the shape and atoms relaxed, at 0 K", "program": "dft", "known_error": "In our tests of r²SCAN on three strongly magnetic metals, the net moment's fall with pressure was within 12% of the measured one in two of them, but three times too small in YFe₂, and in 29 crystals whose d ln m/d ln V was 1 or more, another meta-GGA found no magnetic order in half, and typically differed by a factor of two in the rest."}, "notes": ["The remaining notes are on the crystal's structure and ground state.", "r²SCAN can give a metal moments that are too large, or that the real one lacks, and can choose the wrong order."], "values": {"log_moment_slope_with_log_volume": 1.82, "hydrostatic_bulk_modulus_GPa": 192}, "structure": {"cell": {"a": 8.957, "b": 11.308, "c": 3.481}, "sites": [["Lu", "4g", 0.0566, 0.1299, 0], ["Lu", "4g", 0.1757, 0.415, 0], ["Co", "4g", 0.14, 0.6798, 0], ["B", "4h", 0.0154, 0.2888, 0.5], ["B", "4h", 0.0531, 0.5662, 0.5], ["B", "4h", 0.1058, 0.9714, 0.5], ["B", "4h", 0.1338, 0.8162, 0.5], ["B", "4h", 0.2066, 0.2369, 0.5], ["B", "4h", 0.2524, 0.0818, 0.5]], "relaxed_in": "r²SCAN", "starting_structure": "a measured one from the Crystallography Open Database"}, "ground_state": {"method": "r²SCAN", "program": "dft", "energy_above_hull_meV_per_atom": 0, "magnetic_order": "ferromagnetic"}, "notes_on_the_results": {"notes": ["With 2% less and more volume (steps of 0.02 in ln V), and the shape and atoms relaxed, in the same magnetic order, the pressure changes by +3.98 and −3.69 GPa, which is a bulk modulus of 192 GPa. Each 1% of volume changes a by 0.28%, b by 0.28% and c by 0.43%.", "The integral of the spin density's size, which is 0.18 μB per atom, changes by −3.77% when squeezed and by +3.51% when stretched, so d ln m/d ln V is 1.82. The net moment changes by −0.033 and +0.026 μB per formula unit."]}, "run_times": {"this_property": ["r²SCAN relaxation in a fixed cell, 6 runs (36 atoms, 240 k-points, spin-polarised): from 59 s (2 steps) to 4.6 min (4 steps) on 16 vCPUs, summing to 16 min."]}}